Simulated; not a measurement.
{"fragment": "cyclo[CH(Si)CHCHCHCH]", "formula": "SiC5H5", "face": "hexagonal MoSi₂(10-11)", "about": "Part of a network of reactions for the thermal atomic layer deposition of MoSi2 on itself. The slab was cut from the crystal at rev-vdW-DF2's lattice (a = 4.612, c = 6.600 Å), and is 6.8 Å thick, with its lowest 45% of atoms held and Si outermost. In rev-vdW-DF2 it had the lowest surface energy, by only 0.7%, of 24 endings of 6 low-index faces that aren't polar, each in its smallest cell, at chemical potentials midway between those of the film's equilibria with its two neighbouring solids. In rev-vdW-DF2's tests of this slab with Cl, CO and an adatom, a finer k-mesh than the energies' moved an energy of adsorption by up to 0.02 eV (1.5%), a wider cell (where the site was the same) by 0.02 eV (1.3%), and more held layers by 0.03 eV (2.0%), where the percentages are of those energies' mean size. The solid MoSi2 of a cycle's reactions is the usual form, against which this one's static energy is +0.028 eV an atom in rev-vdW-DF2. The film is taken to be this form of the crystal, though it may grow in another, or be amorphous.", "method": "Plane-wave PAW DFT. rev-vdW-DF2 made the structures and vibrations, from starts that learned potentials proposed, and r²SCAN+rVV10, optB88-vdW and RPBE are single points on those structures. optB88-vdW is close kin to rev-vdW-DF2, so their agreement shows little, and RPBE has no dispersion, so it binds large fragments too weakly. A star marks what is adsorbed. Each fragment is alone in its cell on a clean face, where a film that grows is crowded and rough. Energies are electronic, with no zero-point energy unless they say so. The slab is Mo18Si42, with its lowest 27 atoms held, in a cell of 1.07 nm² by 22.5 Å, with a dipole correction. Its k-mesh is 2×2 shifted for structures and 3×3 for energies, which are extrapolated from a Gaussian smearing of 0.2 eV. Each energy had a search for lower electronic states. rev-vdW-DF2's also tested for a magnet, and the other methods have spin only where it found one. Free molecules and solids were relaxed in rev-vdW-DF2 too, in cells and meshes of their own, and each method has one cutoff for them and the slab. Atoms count as bonded within 1.22 times the sum of their covalent radii plus 0.1 Å, and hollows of different stacking aren't told apart. Wavenumbers are with the slab held still, so by the reduced mass the stretch of a bond to one of its atoms is too low, by up to about half where that atom is much the lighter.", "search": "The learned potential PET-MAD relaxed 112 starts, which were made by docking it at random sites. It then tried 96 changes to the lowest. Another learned potential relaxed 144 more starts. DFT relaxed 4 of the proposed structures.", "known_errors": ["Against 9 binding energies of H, O and small molecules on Ru, Rh and Ir, derived from measurements, the mean absolute error was 0.33 eV (29% of the mean size) in rev-vdW-DF2, 0.49 (43%) in r²SCAN+rVV10, 0.33 (29%) in optB88-vdW and 0.29 (25%) in RPBE. In rev-vdW-DF2, all of them were too strong. RPBE's error is mostly that of NH₃ and two alkanes, which it binds too weakly or not at all. In rev-vdW-DF2, 7 differences between them of over 0.2 eV (0.61 on average) were 25% off, and 100% had the right sign. So rev-vdW-DF2 missed our pass mark (0.2 eV and 25%, with differences under 50% off and 85% right in sign). Trends between faces are barely tested. No measured case had a halogen, a precursor or a large ligand, or was on Mo or a compound.", "A random 75 early fragments were searched again, about three times as hard and from another seed. In rev-vdW-DF2 that found a state over 0.1 eV lower (3% of a mean formation energy) in 6 of them, by at most 0.8 eV. The larger ones among them had had about 50 to 65 starts on PET-MAD, where later ones have 112."], "first_starts_that_became_something_else_on_PET-MAD": {"(Cp)* + Si*": 13, "[CH]1[CH][CH]2[Si][CH]2[CH]1*": 6, "[CH]12[CH]3[CH]4[CH]5[CH]1[Si]2345*": 5, "[CH]1[CH][CH]2[CH]3[CH]1[Si]23*": 2, "others": 3}, "formation_energy_eV": {"reaction": "SiH4(g) + 5 CH4(g) → cyclo[CH(Si)CHCHCHCH]* + 9.5 H2(g)", "rev-vdW-DF2": 4.11, "r²SCAN+rVV10": 4.73, "optB88-vdW": 4.3, "RPBE": 5.82, "range": "1.71 eV, 36% of their mean size (0.62 eV without RPBE)", "signs": "agree"}, "in_rev-vdW-DF2": {"bonded": "Si to 2 Mo and 3 Si; C to 1 Si (×2)", "bonds_to_the_slab_Å": {"Si1–Si(s)": [2.42, 2.57, 2.77], "Si1–Mo(s)": [2.55, 2.65], "C8–Si(s)": [1.96], "C10–Si(s)": [1.97]}, "own_bonds_Å": {"Si1–C2": 1.94, "C2–C4": 1.5, "C4–C6": 1.34, "C6–C8": 1.5, "C2–C10": 1.55, "C8–C10": 1.55}, "bader_charge_e": -1.02, "bader_charges_e": {"Si1": 0.59, "C2": -0.58, "C4": -0.04, "C6": -0.05, "C8": -0.55, "C10": -0.56}, "work_function_eV": {"clean": 5.07, "with_it": 4.43}, "d_band_centre_of_the_bonded_atoms_when_clean_eV": -0.19, "largest_move_of_a_slab_atom_Å": 0.22, "poses_and_their_eV_above_it_on_the_structures_mesh": [["Si to 2 Mo and 3 Si; C to 1 Si (×2)", 0.0], ["Si to 2 Mo and 3 Si; C to 1 Si (×2)", 0.17], ["Si to 1 Mo and 4 Si; C to 1 Si (×2)", 0.27], ["Si to 2 Mo and 4 Si; C to 1 Si (×4)", 0.35]], "structure_Å": "Si1 0.00 0.00 0.44; C2 1.00 0.52 2.02; H3 0.40 1.29 2.54; C4 1.36 -0.67 2.85; H5 0.65 -1.20 3.48; C6 2.64 -1.04 2.64; H7 3.12 -1.93 3.06; C8 3.31 -0.14 1.65; H9 4.36 0.12 1.88; C10 2.35 1.06 1.48; H11 2.69 1.94 2.04; Mo(s) 1.24 -0.74 -1.65; Mo(s) -0.24 2.04 -1.22; Si(s) 2.17 1.48 -0.44; Si(s) -0.97 -2.04 -0.41; Si(s) -2.45 0.65 0.01; Si(s) 3.22 -1.06 -0.08"}, "run_times": ["a search for a fragment's poses with the learned potential PET-MAD (71 atoms): 587 s on 16 vCPUs (AMD EPYC).", "relaxations with a learned potential, and not DFT (71 atoms): 22 s on one shared H100.", "rev-vdW-DF2 relaxation of a slab, 5 runs (60 to 71 atoms): 35 to 150 s each on 16 vCPUs (AMD EPYC, Intel Xeon).", "rev-vdW-DF2 single point on a slab, with a search for lower electronic states, 3 runs (60 to 71 atoms): 17 to 202 s each on 16 vCPUs (AMD EPYC).", "r²SCAN+rVV10 single point on a slab, with a search for lower electronic states, 2 runs (60 to 71 atoms): 61 to 183 s each on 16 vCPUs (AMD EPYC, Intel Xeon).", "optB88-vdW single point on a slab, with a search for lower electronic states, 2 runs (60 to 71 atoms): 55 to 101 s each on 16 vCPUs (Intel Xeon).", "RPBE single point on a slab, with a search for lower electronic states, 2 runs (60 to 71 atoms): 30 to 34 s each on 16 vCPUs (Intel Xeon).", "rev-vdW-DF2 force constants of an adsorbate by finite differences in the DFT code, 2 runs (71 atoms): 301 to 318 s each on 16 vCPUs (AMD EPYC)."]}